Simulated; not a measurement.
{"formula": "La2Ti2O7", "space_group": "Cmc2_1", "property": "point defect", "of": {"defect": "O vacancy", "site": ["O", "4a", 0, 0.2976, 0.1935]}, "method": {"name": "r²SCAN supercell at one k-point, searched from several starting structures in PBEsol, corrected for its size, and set against HSE06's band edges", "program": "VASP 6.6.1, with our DFT code for the band edges and the permittivity, and pydefect 0.10.1 for the correction", "known_error": "Seven anion vacancies' levels were 0.6 eV from measured ones on average; formation energies were 0.5 eV off for Schottky and Frenkel pairs, nearly all in halides, and a like calculation of neutral oxygen vacancies was 0.8 eV off."}, "notes": ["The remaining notes are on the crystal's structure and ground state.", "A real form can lie above another if it is made at high pressure or temperature. DFT can also misrank two forms, as r²SCAN puts rutile above anatase, and hcp Co above bcc.", "In a wide-gap oxide of Ti, V, Nb, Ta, Mo or W, the gap in r²SCAN is typically 0 to 15% below the measured edge of absorption, by our tests."], "caution": "Some of these results are doubtful; see the notes after them.", "values": {"stable_charges": null, "transition_levels": null, "formation_energy_with_fermi_level_at_valence_band_top_eV": null, "formation_energy_with_fermi_level_in_mid_gap_eV": null}, "structure": {"cell": {"a": 3.908, "b": 25.593, "c": 5.582}, "sites": [["La", "4a", 0, 0.0525, 0], ["La", "4a", 0, 0.2022, 0.417], ["Ti", "4a", 0, 0.337, 0.4581], ["Ti", "4a", 0, 0.4392, 0.9973], ["O", "4a", 0, 0.0497, 0.5272], ["O", "4a", 0, 0.1535, 1], ["O", "4a", 0, 0.2805, 0.6734], ["O", "4a", 0, 0.2976, 0.1935], ["O", "4a", 0, 0.383, 0.8091], ["O", "4a", 0, 0.4077, 0.3168], ["O", "4a", 0, 0.4889, 0.7371]], "relaxed_in": "r²SCAN", "starting_structure": "a calculated one from the Materials Project"}, "ground_state": {"method": "r²SCAN", "program": "our DFT code", "energy_above_hull_meV_per_atom": 7, "magnetic_order": "none"}, "notes_on_the_results": {"notes": ["Charges from +2 to 0 were calculated, in a supercell of 88 atoms whose images lie 9.6 Å apart. There, at one mean-value k-point, away from Γ, VASP relaxed six defect structures with PBEsol, and then, with r²SCAN, the best at each charge that the defect held. A relaxation stops, often at its first step in the second functional, once it is predicted to gain under 4 meV more in the first or 8 meV in the second, and that gain is counted. One that runs out of steps may have up to 50 meV left. The size correction (after Kumagai and Oba) uses a static permittivity of 47 to 72 by axis. Of three sites it is on the one that is lowest at a charge of +2, by 0.28 and 0.82 eV in PBEsol. Its other charges were started only there, and on another site its levels may differ. Of the seven sites that O has, only three were calculated.", "The band edges are HSE06's, by our DFT code, 4.4 eV apart. Aligned by the mean electrostatic potential, HSE06's valence-band top lies 0.67 eV below r²SCAN's, and its conduction-band bottom 0.50 eV above r²SCAN's, whose gap is 3.28 eV with the supercell's settings. Unless it is said below, a deep level stays put while those edges move, so its depth changes by that edge's shift.", "The defect's levels aren't settled, since the perfect crystal itself gains by the distortion that the defect sets off.", "What follows is what came out all the same, and none of it is settled. Started from the distortion around one of the defect's states, the perfect supercell falls by 0.77 eV in PBEsol, and each state's energy may hold a gain of that kind. As the Fermi level rises through the gap, the defect's charge goes from +2 to +1, then 0. (+2/+1) lies 3.75 eV above the valence-band top and 0.69 eV below the conduction-band bottom: its electron traps itself on a single Ti (one with 6 O neighbours). That comes from the closed shell's own orbital, counted from the band edge, which avoids the self-interaction that spreads such a carrier. This level moves with that edge, so HSE06's shift is no part of its depth. (+1/0) isn't settled: at a charge of 0, a further electron may well be held like the one before it, but this method can't show by how much. It isn't known whether the defect can turn negative.", "At a charge of +2, its nearest Ti (at first 1.79 Å away) moves about 0.45 Å outwards. At a charge of +1 the defect has the trapped electron. 73% of its orbital is on one Ti. The Ti's 6 bonds to O, of 1.93 to 2.02 Å, lengthen by between 0.02 and 0.11 Å.", "Formation energy, not settled: −2.20 eV with the Fermi level in mid-gap (−6.64 eV at the valence-band top and 1.54 eV or less at the conduction-band bottom), under the conditions of growth that favour the defect most, with a chemical potential, counted from the element at 0 K, of −4.12 eV for O, in equilibrium with solid La₅Ti₅O₁₇. Under the conditions that favour it least, it costs 3.02 eV more. Where the energy is below zero, the defect would form until it had moved the Fermi level.", "At a charge of +1 the defect can capture a hole from the valence-band top, which frees 3.75 eV. Its luminescence isn't settled, since its levels aren't, so these numbers are only for information. The atoms then move, by 1.7 amu^½ Å in mass-weighted distance, and give 0.66 eV to phonons, so the emission peaks at 3.09 eV. Of that relaxation, 0.25 eV is the correction for the cell's size, mostly for the ions' polarisation beyond it. The motion and its forces are only those within the cell. By the forces that set off that motion, the phonons' mean energy is 81 meV, and so the Huang–Rhys factor is 8.1. That makes the band 0.54 eV wide at half its height in the cold, and 0.57 eV at 300 K. The two states' parabolas cross 3.6 eV up, which is the classical barrier to capture without light. Any error in HSE06's gap passes into these energies.", "The remaining notes are on the crystal's structure and ground state.", "The crystal lies 7 meV per atom above another structure of this formula, a measured one (COD 1001022) in space group P2_1."]}, "run_times": {"this_property": ["Our DFT code, r²SCAN single point (22 atoms, 40 k-points): 11 s on 4 vCPUs (AMD EPYC 9R45).", "Our DFT code, HSE06 single point with band energies (22 atoms, 36 k-points, bands at 2 k-points): 2.5 min on 16 vCPUs (AMD EPYC).", "Our DFT code, r²SCAN single point with band energies (22 atoms, 100 k-points, bands at 4 k-points): 28 s on 4 vCPUs (AMD EPYC).", "Our DFT code, r²SCAN DFPT Γ-point phonons, permittivity and Born charges with their ground state (22 atoms, 40 k-points, further k-points of its own for the field's response): 81 s on 16 vCPUs (AMD EPYC).", "Our DFT code, r²SCAN DFPT Γ-point phonons with their ground state (22 atoms, 160 k-points): 2.9 min on 16 vCPUs (AMD EPYC).", "pydefect, finite-size charge corrections, 9 runs: 2 to 6 s each on 4 vCPUs, summing to 27 s.", "Its runs, timed or not, include those on the perfect crystal, and any on an element, but not those behind its hull of competing phases."]}}